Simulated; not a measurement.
{"formula": "BaLaAuSeS2", "space_group": "Cmcm", "property": "Seebeck coefficient against doping and temperature", "of": {"carriers": "holes"}, "method": {"name": "Boltzmann equation at a constant relaxation time, on r²SCAN's bands with spin–orbit coupling and without rVV10", "program": "The DFT code and BoltzTraP2 26.3.1", "known_error": "In our only tests with gaps over 1 eV in r²SCAN, on three oxides and TiCoSb, whose gaps reach 2.2 eV, it fell short of all 14 measured coefficients, typically by a third. Our checks add no k-points between the lines that a note describes, so a value can occasionally be off by several times what they show, above all where many bands cross near an edge, as in a supercell."}, "notes": ["Each mass is that of one parabolic band with as many holes and the same conductivity or Seebeck coefficient.", "The values without an axis are for grains of all orientations side by side.", "While one sign of carrier conducts, the coefficient depends on how the relaxation time changes with energy, and not on its length. The second set of values has scattering in proportion to the density of states, which in doped crystals missed measurements by more, nearly always falling short, and sometimes had the wrong sign.", "The highest power factor is sought among the dopings of 10¹⁷ to 10²¹ per cm³ that give the coefficient the carriers' own sign, and leave the Fermi level within 0.5 eV of the gap.", "Doping only moves the Fermi level in the static crystal's bands, which is crude at 10²¹ per cm³. Phonon drag and polarons are left out, and whether the crystal can be so doped or so heated isn't calculated.", "The remaining notes are on the crystal's structure and ground state.", "The gap in r²SCAN+rVV10 is typically 20 to 30% too narrow, by our tests."], "structure": {"cell": {"a": 4.231, "b": 13.939, "c": 10.941}, "sites": [["Ba", "4c", 0, 0.2414, 0.25], ["La", "4a", 0, 0, 0], ["Au", "4c", 0, 0.5334, 0.25], ["Se", "4c", 0, 0.9139, 0.25], ["S", "8f", 0, 0.3636, 0.5637]], "relaxed_in": "r²SCAN+rVV10", "starting_structure": "a calculated one from the Open Quantum Materials Database"}, "values": {"net_doping_per_cm3": [1e+18, 1e+19, 1e+20, 1e+21], "seebeck_coefficient_microvolt_per_K": {"300 K": [525, 332, 170, 65], "600 K": [662, 464, 275, 116], "900 K": [728, 530, 334, 156]}, "seebeck_coefficient_with_scattering_by_density_of_states_microvolt_per_K": {"300 K": [436, 241, 75, 23], "600 K": [556, 359, 173, 47], "900 K": [631, 433, 240, 80]}, "seebeck_coefficient_by_axis_microvolt_per_K": {"a": {"300 K": [513, 319, 156, 63], "600 K": [650, 453, 265, 117], "900 K": [723, 525, 330, 157]}, "b": {"300 K": [498, 303, 133, 91], "600 K": [658, 462, 280, 176], "900 K": [767, 569, 377, 215]}, "c": {"300 K": [564, 370, 206, 65], "600 K": [681, 483, 289, 104], "900 K": [727, 528, 331, 140]}}, "conductivity_over_relaxation_time_1e18_per_ohm_m_s": {"300 K": [0.026, 0.26, 2.2, 15], "600 K": [0.018, 0.18, 1.7, 13], "900 K": [0.014, 0.14, 1.4, 11]}, "conductivity_over_relaxation_time_by_axis_1e18_per_ohm_m_s": {"a": {"300 K": [0.051, 0.49, 4.0, 23], "600 K": [0.031, 0.31, 2.9, 21], "900 K": [0.023, 0.23, 2.2, 18]}, "b": {"300 K": [0.0069, 0.067, 0.51, 2.2], "600 K": [0.0039, 0.039, 0.36, 2.8], "900 K": [0.0033, 0.033, 0.32, 3.0]}, "c": {"300 K": [0.021, 0.21, 2.1, 21], "600 K": [0.019, 0.19, 1.9, 16], "900 K": [0.015, 0.15, 1.5, 13]}}, "undoped_seebeck_coefficient_microvolt_per_K": {"900 K": -363}, "undoped_seebeck_coefficient_with_scattering_by_density_of_states_microvolt_per_K": {"900 K": -545}, "undoped_seebeck_coefficient_by_axis_microvolt_per_K": {"a": {"900 K": -434}, "b": {"900 K": -770}, "c": {"900 K": null}}, "undoped_conductivity_over_relaxation_time_1e18_per_ohm_m_s": {"900 K": 3.7e-05}, "undoped_conductivity_over_relaxation_time_by_axis_1e18_per_ohm_m_s": {"a": {"900 K": 6.6e-05}, "b": {"900 K": 1.6e-05}, "c": {"900 K": 2.9e-05}}, "undoped_carriers_of_each_sign_per_cm3": {"900 K": 940000000000000.0}, "fermi_level_below_the_valence_band_top_eV": {"300 K": [-0.09, -0.03, 0.05, 0.17], "600 K": [-0.26, -0.14, -0.01, 0.15], "900 K": [-0.46, -0.28, -0.1, 0.11]}, "conductivity_mass_in_electron_masses": {"300 K": [1.1, 1.1, 1.3, 1.8], "600 K": [1.5, 1.6, 1.6, 2.1], "900 K": [2.0, 2.0, 2.1, 2.5]}, "seebeck_mass_in_electron_masses": {"300 K": [1.3, 1.3, 1.6, 2.2], "600 K": [1.8, 1.9, 1.9, 2.2], "900 K": [2.0, 2.0, 2.1, 2.1]}, "highest_power_factor_over_relaxation_time_1e10_W_per_m_K2_s": {"300 K": 8.5, "600 K": 19, "900 K": 27}, "doping_at_that_power_factor_per_cm3": {"300 K": 4e+20, "600 K": 5e+20, "900 K": 8e+20}, "seebeck_coefficient_at_that_power_factor_microvolt_per_K": {"300 K": 105, "600 K": 155, "900 K": 169}, "gap_of_these_bands_eV": 1.97}, "ground_state": {"method": "r²SCAN+rVV10", "program": "dft", "energy_above_hull_meV_per_atom": 44, "magnetic_order": "none"}, "notes_on_the_results": {"notes": ["The bands have a gap of 1.97 eV, against a gap of 2.00 eV without spin–orbit coupling. r²SCAN puts empty f bands too low and filled ones too high, so these results would be unreliable if the narrow f bands of La lay near a band edge, which this calculation doesn't tell.", "Within 0.3 eV of their top, the valence bands have maxima at Γ (one valley), at Γ (one valley, 0.09 eV lower) and at Γ (one valley, 0.23 eV lower).", "The sums count the calculated bands' states within 1.2 eV of the band edges, with BoltzTraP2's limit on the Fermi function's argument (fd._FD_XMAX) set to 60. For the second set, our script finds the mean squared velocity at each energy in bins of 0.005 meV, on up to eight randomly shifted k-meshes.", "BoltzTraP2 interpolated the bands from 341 k-points that symmetry leaves distinct, and misses further points near the edges by about 1 meV. The crystal's lattice planes lie up to 10.9 Å apart, so each k-point near a band edge was put on a line of 12 across the zone, at right angles to those planes. As a check, the sums were repeated with lines of half as many, and with a Fourier series that is smoother from one line to the next, each time with other random shifts. That changes the given tables of Seebeck coefficients and conductivities by 3% or less, with a coefficient's size taken as at least 86 μV/K and at most 500. Any that it changes by over 5%, or doesn't give, is null, as is an axis's coefficient wherever its conductivity is. So is any mass or power factor that rests on one, or itself changes by over 10%, or whose best doping isn't settled.", "The undoped values hang on the gap, and the coefficient above all on the assumption that electrons and holes have the same relaxation time. At 900 K they hold only for a perfect crystal, since a real one's defects can outnumber so few carriers. At 300 and 600 K so few carriers cross the gap that they aren't given."]}, "run_times": {"this_property": ["r²SCAN single point, 2 runs (12 atoms): 14 s (48 k-points) and 22 s (144 k-points) on 4 vCPUs (AMD EPYC).", "r²SCAN single point with band energies (12 atoms, 48 k-points, bands at 52 k-points): 9 s on 16 vCPUs (AMD EPYC).", "r²SCAN single point with band energies, 2 runs (12 atoms, 48 k-points, bands at 8 k-points): 10 to 19 s each on 4 vCPUs (AMD EPYC).", "r²SCAN+SOC single point with band energies, 3 runs (12 atoms, 48 k-points): from 31 s (bands at 44 k-points) to 54 s (bands at 81 k-points) on 16 vCPUs (Intel Xeon), summing to 2.0 min.", "r²SCAN+SOC single point with band energies (12 atoms, 48 k-points, bands at 216 k-points): 4.2 min on 16 vCPUs (Intel Xeon).", "BoltzTraP2, band interpolation and Boltzmann transport, 3 runs (12 atoms, 13 bands): from 21 s (234 irreducible k-points) to 23 s (341 irreducible k-points) on 4 vCPUs (AMD EPYC), summing to 65 s.", "BoltzTraP2, band interpolation and search for valleys (12 atoms, 13 bands, 131 irreducible k-points): 3 s on 4 vCPUs (AMD EPYC).", "Together these used 1.9 vCPU-hours."]}}